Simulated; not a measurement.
{"formula": "CrN", "space_group": "P-6m2", "property": "band gap", "method": {"name": "HSE06, without phonons or spin–orbit coupling", "program": "dft", "known_error": "In our tests HSE06 left no gap in two magnets that are measured to have one of about 1 eV or more."}, "notes": ["The calculation keeps the crystal's symmetry, so it could miss a gap that needs orbitals or charges to order, or atoms to pair.", "The remaining notes are on the crystal's structure and ground state.", "r²SCAN can give a metal moments that are too large, or that the real one lacks, and can choose the wrong order."], "caution": "Some of these results are doubtful; see the notes after them.", "structure": {"cell": {"a": 2.745, "c": 2.6}, "sites": [["Cr", "1a", 0, 0, 0], ["N", "1d", "1/3", "2/3", 0.5]], "relaxed_in": "r²SCAN", "starting_structure": "a calculated one from the Alexandria database"}, "values": {"band_gap_eV": 0.0}, "ground_state": {"method": "r²SCAN", "program": "dft", "energy_above_hull_meV_per_atom": 333, "band_gap_eV": 0.0, "magnetic_order": "antiferromagnetic"}, "notes_on_the_results": {"notes": ["The bands touch, cross or nearly do, so any gap is under 0.05 eV.", "The band edges aren't followed once the gap has closed, so how far the bands overlap or have crossed is unknown.", "HSE06's state is the lower of two that were found with the d or f orbitals filled differently, by 206 meV per atom.", "The remaining notes are on the crystal's structure and ground state.", "The crystal lies 333 meV per atom above another structure of this formula, a measured one (COD 9016422) in space group Fm-3m.", "In its magnetic order, a distortion strains the crystal by up to 0.8% and shifts atoms by up to 0.05 Å, which is averaged out in the structure that is given."]}, "run_times": {"this_property": ["HSE06 single point with band energies, 2 runs (8 atoms, 216 k-points, bands at 6 k-points, spin-polarised): 1.9 to 11 min each on 16 vCPUs (AMD EPYC).", "PBEsol+U single point, 4 runs (8 atoms, 32 k-points, spin-polarised): 5 to 7 s each on 4 vCPUs (AMD EPYC), summing to 24 s.", "PBEsol+U search for the lowest filling of the orbitals (8 atoms, 32 k-points, spin-polarised, light settings): 4 s on 4 vCPUs (AMD EPYC).", "Together these used 3.4 vCPU-hours."]}}